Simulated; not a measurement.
{"formula": "CaPbMn2F8", "space_group": "Cmmm", "property": "band gap", "method": {"name": "HSE06, without phonons or spin–orbit coupling, but for the values that name the coupling", "program": "dft", "known_error": "In our tests on 44 magnetic insulators of 3d metals, HSE06 missed the measured gap, mostly an edge of absorption, by 0.7 eV on average, and was usually too wide."}, "notes": ["Whether the gap is direct is judged in the zone of the magnetic cell, which is twice as large as the crystal's primitive cell and folds its bands.", "Excitations within a partly filled d shell can absorb light far below this gap.", "That is with the moments along c, and is only an estimate, since a magnet's band edges may be other states in the two methods.", "The remaining notes are on the crystal's structure and ground state.", "r²SCAN+U can choose the wrong magnetic order, or give one to a crystal that really has none."], "structure": {"cell": {"a": 7.226, "b": 7.324, "c": 7.028}, "sites": [["Ca", "2a", 0, 0, 0], ["Pb", "2d", 0, 0, 0.5], ["Mn", "4l", 0, 0.5, 0.2426], ["F", "4i", 0, 0.3128, 0], ["F", "4j", 0, 0.3287, 0.5], ["F", "8o", 0.2129, 0, 0.2317]], "relaxed_in": "r²SCAN+U (U = 1.7 eV on Mn)", "starting_structure": "a calculated one from the Alexandria database"}, "values": {"band_gap_eV": 5.23, "gap_type": "indirect", "least_direct_gap_eV": 5.34, "band_gap_with_spin_orbit_eV": 4.85, "sizes_of_the_largest_moments_within_atomic_spheres_μB": {"Mn": 4.24}}, "ground_state": {"method": "r²SCAN+U", "program": "dft", "energy_above_hull_meV_per_atom": 69, "band_gap_eV": 4.2, "band_gap_with_spin_orbit_eV": 3.82, "magnetic_order": "antiferromagnetic"}, "notes_on_the_results": {"notes": ["The gap with spin–orbit coupling is HSE06's, less the 0.38 eV that the coupling takes from the gap in r²SCAN+U on this structure."]}, "run_times": {"this_property": ["HSE06 single point with band energies (24 atoms, 16 k-points, bands at 3 k-points, spin-polarised): 18 s on 16 vCPUs (AMD EPYC)."]}}